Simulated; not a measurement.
{"material": "amorphous SiO₂/largely crystalline HfO₂ with an oxide layer of 75% Cs and 25% Pb", "family": "dipole layers between amorphous silica and largely crystalline hafnia", "design": {"dopant": "Cs", "codopant": "Pb", "share": 25}, "added_cations_1e14_per_cm2": {"Cs": 5.44, "Pb": 1.81}, "method": "Learned potentials made this structure. NEP89 quenched the two films, and PET-MAD relaxed them, and then, with every mass set to 25 u, melted the middle of the stack at 5000 K, held it at 3200 K for 4.5 ps, cooled it to 1400 K in 9 ps and then to 100 K, and relaxed it. r²SCAN at 500 eV (PAW, Γ point, dipole correction) then relaxed it for up to 12 steps, towards 0.12 eV/Å. Atoms tagged 0 stayed where the potentials put them, and those tagged 2 moved as one body. The undoped stacks' and crystalline oxides' values were calculated beforehand in the DFT code, with the same PAW files. A threshold shift is the vacuum step of a blank, which is the same stack with a layer of HfO₂, less this stack's.", "check_against_measurements": "This method missed its check: for six elements, differences between mean shifts were 0.32 V off, where 0.25 was allowed and predicting no change gives 0.44. That supports a large change's direction, and not its size. The other quantities are unchecked. No measured shift was compared for Cs. No measured shift was compared for Pb.", "limits": "There is no silicon channel, gate metal or fixed charge, and the layer was put at the interface by hand. The potentials have no explicit long-range electrostatics. PET-MAD's energies favour large dipoles more than r²SCAN's do, so it probably exaggerates differences between layers. The slab's free faces can set its gap. The melt's height is fixed by an assumed volume for each oxide, which the added thickness mostly repeats.", "note": "This is one small glass. Its step scatters from glass to glass by 0.6 to 1.2 V, depending on the layer, so only the mean of many is a prediction. A state's shares are as the DFT code divides it among the atoms, and another division would give other shares.", "zero_of_the_shifts": "The blank only adds HfO₂ to HfO₂, which should shift nothing, yet its vacuum step lies 0.26 ± 0.05 V from that of the stack with no layer, for an unknown cause. So the zero of these shifts is unsure by about that much, and those from the blank were mostly more negative than the measured ones.", "threshold_shift_of_all_cells_V": {"mean": -2.036, "standard_error": 0.105, "cells": 127, "mean_from_the_stack_with_no_layer": -1.767}, "r2SCAN": {"vacuum_step_hafnia_less_silica_eV": 1.323, "slab_gap_eV": 2.696, "highest_filled_state_shares": {"O": 0.92, "Si": 0.0, "Hf": 0.04, "Cs": 0.04, "Pb": 0.0}, "lowest_empty_state_shares": {"O": 0.35, "Si": 0.03, "Hf": 0.0, "Cs": 0.06, "Pb": 0.56}, "threshold_shift_V": -2.916, "largest_force_left_eV_per_angstrom": 0.087, "dopants": {"Cs": {"effective_coordination_number": 5.65, "oxygen_bond_angstrom": 3.028, "share_of_its_oxygens_on_Si": 0.61, "share_of_its_oxygens_on_Hf": 0.42}, "Pb": {"effective_coordination_number": 2.6, "oxygen_bond_angstrom": 2.285, "share_of_its_oxygens_on_Si": 0.5, "share_of_its_oxygens_on_Hf": 0.5}}, "Si_O_Si_bridges": 45, "oxygens_on_one_Si": 6, "O_O_bonds": 0}, "structure_from_the_learned_potentials": {"cell_angstrom": [10.5, 10.5, 30.0], "elements": "O O O Si O O Si O O Si Si Si O O Si Si O Si O Si O Si Si Si O O Si O Si O O O Si Si O O Si O O Si O O Si O O O O O O O O O O Si O Si Si O O Si O O O O O O O O Si O O O O O O O Hf Hf Hf Hf Hf Hf O Hf O Hf O O O O Hf O Hf O O O Hf O O Hf O O O O O O Hf Hf O O O O Hf Hf O O O O O O O O O O Hf O O O O O Hf Hf Hf Hf O Hf O Hf O O O O O Hf O Cs Cs Cs Cs Cs O Cs Pb O O Pb O", "tags": "1001000010000011101111011111001000101000010000101111001100011000011101012112222121111112122211222211221111112121212121112122212122112222121212211111111111111", "positions_angstrom": [[2.21, 0.133, 10.17], [1.394, 6.51, 7.314], [8.62, 4.161, 5.056], [0.792, 6.712, 10.944], [8.257, 10.079, 8.596], [5.277, 7.773, 5.528], [3.845, 8.242, 6.096], [9.301, 0.424, 6.494], [4.966, 8.356, 10.0], [4.896, 7.31, 8.806], [1.675, 0.043, 8.682], [8.517, 4.153, 8.184], [9.757, 8.275, 7.228], [2.667, 0.768, 7.645], [7.927, 8.123, 12.352], [7.451, 0.747, 9.603], [5.553, 2.356, 12.246], [6.628, 7.547, 6.382], [4.477, 5.923, 9.554], [2.632, 0.205, 11.724], [4.162, 2.285, 9.878], [7.91, 5.492, 13.835], [4.367, 3.67, 6.099], [5.4, 9.42, 11.101], [9.193, 9.116, 12.632], [10.272, 5.476, 11.303], [8.665, 5.578, 11.018], [0.822, 7.773, 12.128], [2.022, 5.938, 5.931], [6.277, 7.185, 7.949], [8.204, 7.137, 11.061], [3.202, 4.806, 5.964], [3.911, 0.792, 6.634], [8.727, 9.536, 7.145], [6.699, 2.189, 9.117], [3.847, 7.892, 7.7], [0.312, 9.016, 13.063], [3.892, 2.138, 5.676], [4.679, 3.568, 7.688], [0.535, 7.675, 8.034], [0.061, 2.708, 6.225], [8.416, 1.185, 10.804], [7.195, 4.681, 5.726], [7.486, 8.92, 6.314], [1.434, 8.998, 8.278], [0.747, 5.16, 5.214], [0.48, 8.879, 14.62], [3.81, 9.864, 5.853], [0.159, 7.169, 9.514], [6.11, 0.052, 10.22], [6.551, 8.978, 12.178], [2.955, 1.767, 12.09], [7.202, 4.192, 7.264], [10.064, 4.243, 5.876], [7.992, 4.792, 12.288], [3.845, 5.814, 11.116], [5.148, 2.332, 8.617], [7.341, 6.294, 5.665], [0.371, 0.977, 8.48], [4.207, 2.668, 11.48], [4.052, 9.899, 11.916], [2.702, 7.331, 5.342], [9.688, 4.899, 7.327], [8.979, 2.593, 8.301], [5.714, 4.137, 5.248], [2.249, 6.117, 10.739], [3.714, 4.205, 11.502], [8.332, 4.846, 9.622], [9.943, 1.676, 7.349], [4.479, 6.667, 12.239], [5.21, 1.019, 7.63], [1.325, 10.248, 12.565], [9.989, 0.84, 24.944], [0.715, 6.652, 20.065], [6.22, 2.139, 20.544], [1.24, 3.233, 22.928], [2.992, 4.65, 23.409], [1.239, 1.987, 24.516], [8.245, 7.232, 24.519], [9.922, 5.342, 19.451], [6.491, 4.651, 23.408], [7.965, 3.012, 20.829], [8.45, 6.5, 20.234], [8.05, 8.4, 20.71], [2.962, 9.838, 21.314], [2.771, 0.446, 19.312], [6.537, 9.63, 21.334], [8.251, 8.481, 22.936], [9.273, 3.051, 16.654], [1.241, 5.76, 23.129], [9.992, 9.896, 23.422], [1.243, 8.482, 22.936], [0.684, 2.502, 17.278], [10.041, 4.118, 21.226], [9.995, 8.528, 24.898], [2.991, 8.53, 24.892], [8.241, 1.985, 24.514], [2.989, 3.283, 24.884], [8.148, 4.145, 19.159], [6.656, 5.654, 19.285], [9.99, 3.281, 24.889], [4.74, 0.512, 23.125], [9.975, 9.348, 21.24], [6.16, 7.516, 19.906], [10.244, 0.511, 17.491], [3.292, 7.384, 20.528], [4.733, 8.752, 20.68], [1.433, 3.129, 20.798], [4.742, 5.764, 23.121], [4.987, 4.552, 19.095], [6.488, 3.282, 24.88], [2.925, 4.42, 21.326], [2.989, 9.898, 23.418], [8.539, 4.84, 16.471], [2.996, 6.088, 24.937], [2.373, 1.33, 17.629], [8.243, 0.508, 23.13], [0.853, 3.76, 18.936], [1.342, 9.355, 19.138], [8.822, 1.474, 20.039], [2.99, 0.842, 24.94], [8.592, 9.197, 18.992], [1.238, 0.51, 23.131], [4.738, 3.238, 22.925], [6.49, 9.899, 23.417], [1.008, 1.241, 20.303], [6.492, 6.088, 24.936], [4.432, 9.873, 19.066], [8.246, 3.233, 22.928], [8.243, 5.761, 23.125], [10.028, 0.069, 19.49], [4.753, 3.472, 20.746], [4.739, 1.988, 24.51], [4.744, 7.234, 24.515], [9.991, 6.086, 24.941], [9.992, 4.648, 23.413], [9.877, 5.85, 17.52], [1.242, 7.233, 24.52], [6.512, 4.62, 21.297], [6.493, 8.53, 24.889], [3.312, 2.187, 20.191], [4.742, 8.486, 22.933], [6.488, 0.841, 24.938], [1.537, 8.234, 20.84], [6.9, 4.721, 14.784], [2.754, 6.008, 18.017], [6.769, 0.798, 17.996], [4.904, 7.638, 14.728], [4.421, 3.152, 16.06], [1.728, 3.794, 9.019], [7.614, 7.101, 13.576], [0.757, 3.51, 13.432], [7.652, 2.074, 12.635], [1.64, 3.455, 15.973], [9.308, 5.42, 14.634], [10.463, 8.821, 16.833], [6.965, 5.774, 17.353]]}, "structure_after_r2SCAN": {"cell_angstrom": [10.5, 10.5, 30.0], "elements": "O O O Si O O Si O O Si Si Si O O Si Si O Si O Si O Si Si Si O O Si O Si O O O Si Si O O Si O O Si O O Si O O O O O O O O O O Si O Si Si O O Si O O O O O O O O Si O O O O O O O Hf Hf Hf Hf Hf Hf O Hf O Hf O O O O Hf O Hf O O O Hf O O Hf O O O O O O Hf Hf O O O O Hf Hf O O O O O O O O O O Hf O O O O O Hf Hf Hf Hf O Hf O Hf O O O O O Hf O Cs Cs Cs Cs Cs O Cs Pb O O Pb O", "tags": "1001000010000011101111011111001000101000010000101111001100011000011101012112222121111112122211222211221111112121212121112122212122112222121212211111111111111", "positions_angstrom": [[2.223, 0.102, 10.16], [1.394, 6.51, 7.314], [8.62, 4.161, 5.056], [0.81, 6.681, 10.917], [8.257, 10.079, 8.596], [5.277, 7.773, 5.528], [3.845, 8.242, 6.096], [9.301, 0.424, 6.494], [4.964, 8.372, 9.98], [4.896, 7.31, 8.806], [1.675, 0.043, 8.682], [8.517, 4.153, 8.184], [9.757, 8.275, 7.228], [2.667, 0.768, 7.645], [7.934, 8.017, 12.402], [7.466, 0.74, 9.652], [5.537, 2.366, 12.197], [6.628, 7.547, 6.382], [4.512, 5.912, 9.538], [2.632, 0.156, 11.727], [4.144, 2.266, 9.856], [7.964, 5.318, 13.818], [4.367, 3.67, 6.099], [5.42, 9.364, 11.147], [9.176, 9.04, 12.674], [10.333, 5.4, 11.235], [8.715, 5.518, 11.016], [0.798, 7.724, 12.103], [2.022, 5.938, 5.931], [6.277, 7.185, 7.949], [8.245, 7.068, 11.089], [3.202, 4.806, 5.964], [3.911, 0.792, 6.634], [8.727, 9.536, 7.145], [6.69, 2.165, 9.127], [3.847, 7.892, 7.7], [0.311, 8.95, 13.074], [3.892, 2.138, 5.676], [4.679, 3.568, 7.688], [0.535, 7.675, 8.034], [0.061, 2.708, 6.225], [8.448, 1.222, 10.812], [7.195, 4.681, 5.726], [7.486, 8.92, 6.314], [1.434, 8.998, 8.278], [0.747, 5.16, 5.214], [0.504, 8.786, 14.611], [3.81, 9.864, 5.853], [0.152, 7.157, 9.499], [6.159, 0.017, 10.299], [6.552, 8.853, 12.205], [2.945, 1.728, 12.066], [7.202, 4.192, 7.264], [10.064, 4.243, 5.876], [8.074, 4.677, 12.249], [3.856, 5.795, 11.094], [5.148, 2.332, 8.617], [7.341, 6.294, 5.665], [0.371, 0.977, 8.48], [4.177, 2.651, 11.463], [4.059, 9.869, 11.91], [2.702, 7.331, 5.342], [9.688, 4.899, 7.327], [8.979, 2.593, 8.301], [5.714, 4.137, 5.248], [2.286, 6.152, 10.669], [3.667, 4.185, 11.449], [8.322, 4.84, 9.607], [9.943, 1.676, 7.349], [4.508, 6.618, 12.226], [5.21, 1.019, 7.63], [1.317, 10.188, 12.543], [9.99, 0.262, 24.846], [0.713, 6.092, 20.01], [6.22, 1.602, 20.404], [1.24, 2.655, 22.83], [2.993, 4.072, 23.312], [1.24, 1.41, 24.418], [8.246, 6.654, 24.421], [9.922, 4.791, 19.403], [6.492, 4.073, 23.311], [7.953, 2.476, 20.728], [8.433, 5.938, 20.15], [8.047, 7.837, 20.627], [2.966, 9.292, 21.195], [2.767, -0.117, 19.216], [6.541, 9.071, 21.226], [8.252, 7.904, 22.839], [9.306, 2.59, 16.41], [1.242, 5.183, 23.031], [9.993, 9.318, 23.324], [1.244, 7.904, 22.838], [0.668, 1.972, 17.187], [10.036, 3.555, 21.125], [9.996, 7.951, 24.801], [2.992, 7.952, 24.794], [8.242, 1.407, 24.416], [2.99, 2.705, 24.787], [8.148, 3.6, 19.022], [6.641, 5.109, 19.208], [9.991, 2.703, 24.792], [4.741, -0.066, 23.028], [9.972, 8.793, 21.148], [6.159, 6.974, 19.791], [10.17, 0.01, 17.44], [3.292, 6.841, 20.419], [4.738, 8.207, 20.586], [1.437, 2.564, 20.713], [4.744, 5.187, 23.023], [4.969, 4.012, 18.988], [6.489, 2.704, 24.782], [2.921, 3.85, 21.223], [2.99, 9.321, 23.32], [8.564, 4.402, 16.428], [2.997, 5.51, 24.84], [2.314, 0.743, 17.523], [8.244, -0.07, 23.032], [0.836, 3.198, 18.841], [1.326, 8.792, 19.02], [8.825, 0.947, 19.948], [2.991, 0.264, 24.843], [8.61, 8.637, 18.904], [1.239, -0.068, 23.033], [4.739, 2.66, 22.828], [6.491, 9.321, 23.32], [1.023, 0.674, 20.235], [6.493, 5.51, 24.839], [4.432, 9.317, 18.949], [8.247, 2.655, 22.83], [8.244, 5.183, 23.028], [10.024, -0.467, 19.455], [4.74, 2.92, 20.644], [4.74, 1.41, 24.412], [4.745, 6.656, 24.418], [9.992, 5.508, 24.844], [9.993, 4.07, 23.316], [9.915, 5.331, 17.468], [1.243, 6.655, 24.422], [6.504, 4.07, 21.181], [6.494, 7.952, 24.792], [3.311, 1.649, 20.03], [4.743, 7.909, 22.836], [6.489, 0.264, 24.84], [1.545, 7.678, 20.755], [6.914, 4.442, 14.616], [2.688, 5.496, 17.93], [6.824, 0.198, 17.913], [4.988, 6.858, 15.004], [4.402, 2.54, 16.244], [1.677, 3.756, 9.117], [7.666, 6.94, 13.595], [0.685, 3.256, 13.503], [7.604, 2.068, 12.699], [1.695, 2.933, 15.929], [9.334, 5.197, 14.642], [10.446, 8.37, 16.824], [6.952, 5.294, 17.263]]}, "run_times": ["melt and quench of 2 cells with the learned potential PET-MAD, 64 runs (157 atoms): 2,016 to 4,639 s each on 4 vCPUs (AMD EPYC, Intel Xeon).", "r²SCAN relaxation, 127 runs (157 atoms): 111 to 1,214 s each on 16 vCPUs (AMD EPYC, Intel Xeon).", "HSE06 single point, 4 runs (157 atoms): 427 to 659 s each on 16 vCPUs (AMD EPYC)."]}